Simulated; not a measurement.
{"formula": "La2O2S", "space_group": "P-3m1", "property": "vacancy", "of": {"defect": "O vacancy", "charge": 0}, "method": {"name": "r²SCAN supercell, relaxed in a fixed cell", "program": "dft", "known_error": "In 25 pure metals the vacancy's energy was 0.3 eV from the measured one on average and up to 1.1 eV off, and O's in twelve oxides 0.8 eV and up to 1.9; no alloy or metallic compound was checked, and of magnetic compounds only two oxides, whose O vacancies were 0.3 and 0.9 eV too high."}, "notes": ["It is in a supercell of 60 atoms that repeats every 10.7 Å.", "In the compound the chemical potential of O is at most its element's, and wherever it is lower, the vacancy costs less by as much.", "Only the neutral defect was calculated, though in a crystal with a gap a charged one may cost less.", "The remaining notes are on the crystal's structure and ground state.", "The gap in r²SCAN is typically 20 to 30% too narrow, by our tests."], "values": {"formation_energy_with_its_atom_put_in_its_element_eV": 6.65, "the_same_with_no_atom_moved_eV": 6.89, "element_as": "O₂ molecules", "change_of_net_moment_muB": 0.0}, "structure": {"cell": {"a": 4.059, "c": 6.963}, "sites": [["La", "2d", "1/3", "2/3", 0.2807], ["O", "2d", "1/3", "2/3", 0.6277], ["S", "1a", 0, 0, 0]], "relaxed_in": "r²SCAN", "starting_structure": "a measured one from the Crystallography Open Database"}, "ground_state": {"method": "r²SCAN", "program": "dft", "energy_above_hull_meV_per_atom": 0, "magnetic_order": "none"}, "notes_on_the_results": {"notes": ["Relaxing moves the nearest atoms: 4 La by 0.10 Å outwards on average.", "The crystal's gap in r²SCAN is 3.38 eV, and the vacancy leaves 2.0 electrons in it, about 2.8 eV above the valence band.", "A learned potential (PET-OMat) gave DFT its first guess, and found no other low minimum by pushing the atoms around this vacancy."]}, "run_times": {"this_property": ["The learned potential PET-OMat, relaxations of a supercell with a vacancy (59 atoms, 1 defect position): 19 s on 16 vCPUs (Intel Xeon).", "r²SCAN relaxation in a fixed cell, 2 runs (9 k-points): 27 s (59 atoms, 6 steps) and 35 s (60 atoms, 4 steps) on 16 vCPUs.", "r²SCAN single point, 4 runs (59 atoms): from 14 s (9 k-points) to 38 s (9 k-points, spin-polarised) on 16 vCPUs (AMD EPYC), summing to 1.9 min.", "r²SCAN single point, 2 runs (5 atoms): 6 s (108 k-points) and 8 s (324 k-points) on 4 vCPUs (AMD EPYC).", "Together these used 52 vCPU-minutes.", "Its runs, timed or not, include those on the perfect crystal, but not any shared ones behind its element's energy."]}}